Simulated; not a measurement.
{"formula": "LuFe2O4", "space_group": "Pm", "property": "magnetic ground state among collinear orders", "method": {"name": "r²SCAN+U (U = 2.5 eV on Fe)", "program": "dft", "known_error": "On oxides and halides with a U in our tests, it told rightly whether a magnet has a net moment or is an antiferromagnet in 158 of 184, missed measured ordered moments by 0.3 μB on average, and gave an order to 10 of 11 that really have none. Its competing phases and elements may have used one too. Put on one zero, their energies agreed within 0.13 meV per atom in nine of ten, but about one magnetic run in fifty ended in another state."}, "notes": ["The moments are spins alone, and a site's is that within a sphere whose radius is about 0.4 of its atom's shortest bond.", "A label such as Fe1 counts that element's sites, in the structure's order.", "In our tests on oxides, the gap in r²SCAN with a U missed measured ones by 0.5 eV on average, and was about as often too wide as too narrow."], "caution": "Some of these results are doubtful; see the notes after them.", "structure": {"cell": {"a": 5.82, "b": 3.249, "c": 8.389, "beta": 100.3}, "sites": [["Lu", "1a", 0, 0, 0], ["Lu", "1b", 0.4623, 0.5, 0.8685], ["Fe", "1a", 0.123, 0, 0.5658], ["Fe", "1a", 0.6607, 0, 0.5723], ["Fe", "1b", 0.3322, 0.5, 0.3062], ["Fe", "1b", 0.7997, 0.5, 0.293], ["O", "1a", 0.0861, 0, 0.313], ["O", "1a", 0.2049, 0, 0.8014], ["O", "1a", 0.5611, 0, 0.3299], ["O", "1a", 0.6895, 0, 0.7999], ["O", "1b", 0.2609, 0.5, 0.0732], ["O", "1b", 0.3939, 0.5, 0.5581], ["O", "1b", 0.7742, 0.5, 0.0631], ["O", "1b", 0.8711, 0.5, 0.539]], "relaxed_in": "r²SCAN+U (U = 2.5 eV on Fe)", "starting_structure": "a calculated one from the Open Quantum Materials Database"}, "values": {"magnetic_order": "antiferromagnetic", "kind_of_order_is_decided_in_this_method": true, "net_moment_μB_per_formula_unit": 0.0, "site_moments_μB": {"Fe1": [3.46, -3.46], "Fe2": [3.77, -3.77], "Fe3": [3.83, -3.83], "Fe4": [3.38, -3.38], "O1": [0.04, -0.04], "O2": [0.06, -0.06], "O3": [0.08, -0.08], "O4": [0.12, -0.12], "O5": [0.12, -0.12], "O6": [0.08, -0.08], "O7": [0.06, -0.06], "O8": [0.04, -0.04]}, "list_of_orders": [{"order": "the ground state's order (spins opposed in half of the Fe–Fe pairs at 3.06 Å, half at 3.12 Å, 1/3 at 3.17 Å, all at 4.21 Å, all at 4.55 Å and half at 6.13 Å)", "energy_meV_per_magnetic_atom": -79}, {"order": "spins opposed in half of the Fe–Fe pairs at 3.06 Å, half at 3.12 Å, 2/3 at 3.17 Å, all at 4.21 Å, none at 4.55 Å and half at 6.13 Å", "energy_meV_per_magnetic_atom": -39}, {"order": "spins opposed in none of the Fe–Fe pairs at 3.06 Å, all at 3.12 Å, 1/3 at 3.17 Å, none at 4.21 Å, all at 4.55 Å and all at 6.13 Å", "energy_meV_per_magnetic_atom": -25}, {"order": "spins opposed in none of the Fe–Fe pairs at 3.06 Å, all at 3.12 Å, 1/3 at 3.17 Å, none at 4.21 Å, all at 4.55 Å and none at 6.13 Å", "energy_meV_per_magnetic_atom": -25}, {"order": "parallel spins", "energy_meV_per_magnetic_atom": 0}]}, "measured": ["Measured on LuFe2O4 (R-3m): net moment 0.414 μB/atom (a saturated moment, from the magnetisation).", "Measured on LuFe2O4 (charge-ordered layered rhombohedral-derived, R-3m): saturation moment per atom 0.4143 μB (magnetisation)."], "ground_state": {"method": "r²SCAN+U", "program": "dft", "energy_above_hull_meV_per_atom": 27}, "notes_on_the_results": {"notes": ["By their coarse meshes of k-points, the list's energies can be several meV off.", "Another structure of this formula, one from the Materials Project in space group P-1, lies 7 meV per atom below the crystal.", "The lowest calculated mixture of competing phases rests on the fitted energy of Fe, with which that metal's compounds are usually off by 0.1 eV for each of its atoms, and seldom by over 0.3. Alloys and other metal-rich compounds of Fe are left out in r²SCAN+U, and one of them might lower the mixture.", "Spins are parallel out to 2.74 Å, and opposed in half of the Fe2–Fe4 pairs at 3.08 Å and in none of the Fe3–Fe4 pairs at 3.08 Å. The spins form alternating (012) layers, 2.6 Å apart. The pairs that O bridges at over 140° are Fe–O–Fe at 4.22 to 4.50 Å (166 to 175°), all opposed.", "This is the lowest state found from 23 collinear starts. The list's distances and energies, per Fe, are from rougher runs with fewer k-points, on the structure relaxed from parallel spins. With the two compared states relaxed and with the full k-points, this state lies 82 meV per Fe below parallel spins. The list leaves out further states, from −23 up.", "In its magnetic order, a distortion shifts atoms by up to 0.02 Å, which is averaged out in the structure that is given. Before that averaging, Fe2 has 6 O at 1.89 to 2.25 Å.", "The electrons with a U may settle in several states, and this is the lowest that a search found in this cell."]}}